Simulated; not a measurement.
{"formula": "CsDyZnSe3", "space_group": "Cmcm", "property": "dielectric response", "method": {"name": "r²SCAN perturbation theory for the field, and r²SCAN+rVV10 finite displacements for the vibrations, at 0 K", "program": "our DFT code", "known_error": "In our tests against measurements, in r²SCAN, electronic permittivities of main-group and closed-shell compounds were typically 4% too high (65 crystals), and static ones under 20 were 4% off (85, mostly measured at room temperature), but no tested crystal had 4f in the core without being an oxide."}, "notes": ["The indices and the reflectance, at normal incidence, hold well below the gap and above the vibrations, and the polarisability is by Clausius and Mossotti's relation. A single permittivity is a mean over directions, and the single index and the reflectance follow from the mean electronic permittivity. The principal indices are listed lowest first, and the birefringence is their spread.", "Tensors have x along a and y in the plane of a and b, and a Born tensor is that of the atom at its site's listed position, with a row for each direction of the field. An element's sites are numbered in the structure's order.", "The listed frequencies are harmonic, at Γ and transverse, with each degenerate set given once. Stability away from Γ wasn't calculated.", "The remaining notes are on the crystal's structure and ground state.", "Dy is calculated as trivalent, with its 4f electrons held in the core, so their moment and levels are left out. Its PAW file is pslibrary's, regenerated with an added f projector that was set by agreement with VASP.", "The gap in r²SCAN+rVV10 is usually too narrow, but the 4f levels that are left out, above all Pr's and Tb's, can really lie inside a wide gap, and make the real one narrower still."], "values": {"static_permittivity": 10.5, "electronic_permittivity": 5.08, "ionic_permittivity": 5.4, "refractive_index": 2.25, "principal_refractive_indices": [2.044, 2.348, 2.355], "birefringence": 0.31, "reflectance_below_the_gap": 0.148, "electronic_polarisability_Å3_per_formula_unit": 24.3, "static_permittivity_tensor": [[12.5, 0, 0], [0, 6.7, 0], [0, 0, 12.2]], "electronic_permittivity_tensor": [[5.51, 0, 0], [0, 4.18, 0], [0, 0, 5.54]], "born_charges_e": [{"site": "Cs", "mean": 1.42, "tensor": [[1.11, 0, 0], [0, 1.9, 0], [0, 0, 1.24]]}, {"site": "Dy", "mean": 3.55, "tensor": [[4.41, 0, 0], [0, 1.74, 0.4], [0, 0.51, 4.49]]}, {"site": "Zn", "mean": 1.54, "tensor": [[1.95, 0, 0], [0, 0.81, 0], [0, 0, 1.86]]}, {"site": "Se1", "mean": -2.23, "tensor": [[-2.3, 0, 0], [0, -1.17, 0], [0, 0, -3.22]]}, {"site": "Se2", "mean": -2.14, "tensor": [[-2.58, 0, 0], [0, -1.64, 0.07], [0, 0.18, -2.19]]}], "infrared_active_frequencies_cm-1": [36, 57, 63, 77, 82, 83, 96, 112, 128, 149, 154, 166, 172, 173, 220, 233], "permittivity_that_each_adds": [0.1, 0.04, 0.18, 0.26, 0.33, 0.07, 0.72, 0.0, 1.94, 0.68, 0.28, 0.0, 0.46, 0.14, 0.11, 0.09], "other_optical_frequencies_cm-1": [47, 52, 52, 52, 77, 80, 86, 128, 128, 131, 148, 152, 158, 169, 191, 197, 235], "highest_polar_longitudinal_frequency_cm-1": 245}, "structure": {"cell": {"a": 4.119, "b": 15.79, "c": 10.877}, "sites": [["Cs", "4c", 0, 0.259, 0.25], ["Dy", "4a", 0, 0, 0], ["Zn", "4c", 0, 0.5407, 0.25], ["Se", "4c", 0, 0.9459, 0.25], ["Se", "8f", 0, 0.3809, 0.5582]], "relaxed_in": "r²SCAN+rVV10", "starting_structure": "a measured one from the Crystallography Open Database"}, "ground_state": {"method": "r²SCAN+rVV10", "program": "our DFT code", "energy_above_hull_meV_per_atom": 0, "magnetic_order_without_4f_moments": "none"}, "notes_on_the_results": {"notes": ["Of the 5.40 that the ions add to the mean permittivity, 1.94 comes from the vibration at 128 cm⁻¹ (kinetic energy 61% Se and 34% Dy), 0.72 from that at 96 cm⁻¹ (43% Dy, 40% Se and 17% Zn) and 0.68 from that at 149 cm⁻¹ (51% Se, 39% Dy and 10% Zn). The lowest vibration that adds 0.1 or more is at 36 cm⁻¹ (40% Cs, 33% Dy and 26% Se), and adds 0.10. The polar vibrations' mean frequency, weighted by what each adds and taken over inverse squares, is 104 cm⁻¹.", "The lowest optical vibration's kinetic energy is 40% Cs, 33% Dy and 26% Se, and the highest one's 62% Zn and 38% Se.", "The structure's symmetry forbids piezoelectricity."]}, "run_times": {"this_property": ["Our DFT code, r²SCAN+rVV10 finite-difference Γ-point phonons with their ground state (12 atoms, 81 k-points): 7.2 min on 16 vCPUs (AMD EPYC).", "Our DFT code, r²SCAN DFPT permittivity and Born charges with their ground state (12 atoms, 81 k-points, 768-point k-mesh for the field's response in a reduced basis): 10 min on 16 vCPUs (AMD EPYC).", "Together these used 4.6 vCPU-hours."]}}